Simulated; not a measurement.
{"formula": "Sr2Mg3Rh2", "space_group": "C2/m", "property": "optical response and colour of a metal", "method": {"name": "r²SCAN", "program": "dft", "known_error": "In our tests on 21 metals, its reflectance near 633 nm missed the measured one by 4 percentage points in the median, but by 19 to 28 in copper, TiN and AuAl₂, and in an earlier test by 38 in VN."}, "notes": ["The spectrum is that of independent particles, without local fields or spin–orbit coupling. The free electrons' damping isn't calculated, but taken as 0.1 eV. The transitions between bands are smeared by 0.1 eV, and their lifetimes, which would smooth peaks and dips, are left out.", "A reflectance is a flat surface's at normal incidence, and the colour is that of its mirror reflection in daylight. They and ε are means over polarisations. The film is free-standing and has that mean ε, and the sunlight is AM1.5G. The sphere is far smaller than the wavelength, and a value for a range is a mean over photon energy.", "The lowest plasmon is taken as the first energy at which ε₁ rises through zero with an ε₂ under 2, or under 5 if that zero is sharp. The strongest peak of energy loss can lie far higher."], "values": {"unscreened_plasma_energy_of_free_electrons_eV": 3.79, "least_unscreened_plasma_energy_over_polarisations_eV": 3.36, "polarisation_of_plasmon_and_onset": "in the direction in which the crystal conducts best", "lowest_plasmon_eV": 6.46, "interband_onset_eV": null, "reflectance_percent": {"450 nm": 53, "550 nm": 55, "633 nm": 58, "650 nm": 59}, "permittivity_at_633_nm": {"ε1": -6.2, "ε2": 12}, "interband_ε2": {"0.5 eV": 77, "0.75 eV": 43, "1 eV": 25, "1.25 eV": 20, "1.5 eV": 16, "2 eV": 12, "3 eV": 6.9, "5 eV": 3.1}, "plasmonic_quality_−ε1/ε2_at_633_nm": 0.5, "colour_CIELAB": {"L*": 79, "a*": 1, "b*": 3, "C*": 3}, "sunlight_absorbed_by_an_opaque_piece_percent": 38, "daylight_through_a_10_nm_film_percent": 37, "width_of_hyperbolic_range_eV": 0.0, "absorption_of_a_small_sphere_in_water_um2_per_um3": {"400 to 700 nm": 26, "700 to 1350 nm": 7.1}, "mean_interband_ε2_from_800_to_2500_nm": 33}, "structure": {"cell": {"a": 11.204, "b": 4.334, "c": 7.765, "beta": 116.74}, "sites": [["Sr", "4i", 0.3608, 0, 0.2184], ["Mg", "2a", 0, 0, 0], ["Mg", "4i", 0.1527, 0, 0.4295], ["Rh", "4i", 0.3666, 0, 0.798]], "relaxed_in": "r²SCAN", "starting_structure": "a calculated one from the Alexandria database"}, "ground_state": {"method": "r²SCAN", "program": "dft", "energy_above_hull_meV_per_atom": 22, "magnetic_order": "none"}, "notes_on_the_results": {"notes": ["The free electrons' plasma energy is 3.79 eV (4.0 at 48° from a, 4.0 along b and 3.4 at 22° from c). The plasmon is given for light polarised in the direction in which the crystal conducts best. With the transitions between bands, the lowest plasmon lies at 6.46 eV, where that polarisation's ε₁ rises through zero and ε₂, with the free electrons' part, is 1.9.", "For light polarised in the direction in which the crystal conducts best, the ε₂ of the transitions between bands is already over 1 at 0.3 eV, the lowest energy that is looked at, so no onset is given. A clear window, in which it stays under 1 just above the plasmon, is looked for only where the plasmon lies under 5 eV.", "At 633 nm, by axis, ε is −10 + 14i along b, −7.1 + 11i at 44° from c and −1.1 + 12i at 17° from a. Depending on the polarisation, the reflectance runs from 47 to 66%, a contrast of 19 points.", "Between 0.5 and 5 eV, a small sphere of it in water absorbs with its most prominent peak at 4.56 eV, where its cross-section for each volume is 132 μm² per μm³ and ε is −2.2 + 2.4i for the polarisation that absorbs most. The sphere's plasmon needs ε₁ near −3.5 and a small ε₂.", "From 6.66 eV to 8 eV, the highest that is looked at, ε₁ is negative for one polarisation and positive for another, and that is the widest of several such stretches. But to count as hyperbolic it has to be larger in size than ε₂ in both, and no such range is 0.05 eV wide. Within that stretch it comes nearest at 7.04 eV, where ε is −0.41 + 1.8i at 29° from a and 0.34 + 1.5i along b."]}, "run_times": {"this_property": ["r²SCAN single point with independent-particle optics (7 atoms, 400 k-points, 200-point k-mesh for the optics, 112 bands, k·p interpolation between the k-points): 2.0 min on 4 vCPUs (AMD EPYC)."]}}